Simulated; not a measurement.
{"formula": "Pd8Ga2S", "space_group": "C2/m", "property": "orbital make-up of the electronic states", "method": {"name": "r²SCAN, with Löwdin's projections of the states", "program": "our DFT code", "known_error": "In our tests on 61 crystals, our DFT code and VASP agreed within 0.05 eV on a centre and 1 point on a share nine times in ten, but another choice of orbitals often changes a share by 10 to 60% of itself, and typically moves a centre by 0.1 eV, or by 0.3 for an early metal's d and 0.7 for a metal's p."}, "notes": ["Our DFT code projects the states on free atoms' orbitals, made orthogonal by Löwdin's method, and our own script averages over energy, so counts and shares are approximate.", "A shell's centre is the mean energy of the middle 80% of its filled states, over all its element's atoms, and its marks are the means around their 10% and 90% points. Its count includes its share of the bonds, so a formally empty shell has one too.", "Energies are from the Fermi level, and states are counted down to −12 eV, or −17 for Ga 4s, Ga 4p and S 3p. A shell may have gaps between its marks, so its centre is a mean and needn't be a level. Weight in a distant band can pull a mark far out, and the centre too.", "Densities of states are of both spins, and are converged to about 5%, except beside narrow peaks and in dips. Those at the Fermi level are averaged over about 0.1 eV, so beside a steep edge they take in its tail.", "The rest of the states lies in shells that aren't named, such as most elements' outer s, or in no orbital, as between the atoms. Most metals' empty p shells aren't projected on, so their neighbours' counts and shares take in part of that weight."], "values": {"filled_shells": {"Pd 4d": {"electrons_per_atom": 9.3, "centre_eV": -2.86, "lower_mark_eV": -5.0, "upper_mark_eV": -1.1}, "Ga 4s": {"electrons_per_atom": 1.2, "centre_eV": -7.16, "lower_mark_eV": -8.7, "upper_mark_eV": -1.8}, "Ga 4p": {"electrons_per_atom": 2.0, "centre_eV": -3.87, "lower_mark_eV": -5.7, "upper_mark_eV": -0.9}, "S 3p": {"electrons_per_atom": 4.3, "centre_eV": -6.13, "lower_mark_eV": -7.3, "upper_mark_eV": -1.3}}, "states_at_the_fermi_level_per_eV_per_atom": 0.39, "mean_states_per_eV_per_atom_in_ranges_from_the_fermi_level": {"−1.5 to 0 eV": 0.98, "−0.3 to 0 eV": 0.36, "0 to 0.3 eV": 0.35, "0 to 1.5 eV": 0.31}, "shares_at_the_fermi_level_percent": {"Pd 4d": 57, "Ga 4p": 16, "S 3p": 12, "Ga 4s": 2, "the rest": 13}, "states_at_the_fermi_level_per_eV_per_atom_of_its_element": {"Pd 4d": 0.3, "Ga 4s": 0.051, "Ga 4p": 0.34, "S 3p": 0.5}}, "structure": {"cell": {"a": 14.962, "b": 4.18, "c": 5.511, "beta": 107.55}, "sites": [["Pd", "4i", 0.0979, 0, 0.4309], ["Pd", "4i", 0.1534, 0, 0.9553], ["Pd", "4i", 0.2913, 0, 0.7036], ["Pd", "4i", 0.4767, 0, 0.2289], ["Ga", "4i", 0.3169, 0, 0.285], ["S", "2a", 0, 0, 0]], "relaxed_in": "r²SCAN", "starting_structure": "a calculated one from the Alexandria database"}, "ground_state": {"method": "r²SCAN", "program": "our DFT code", "energy_above_hull_meV_per_atom": 34, "magnetic_order": "none"}, "notes_on_the_results": {"notes": ["Within 1.5 eV of the Fermi level the density of states, per eV and atom and averaged over about 0.1 eV, is highest (1.88) at −1.40 eV. Within 1.5 eV of the Fermi level it is lowest (0.23) at +1.15 eV."]}, "run_times": {"this_property": ["Our DFT code, r²SCAN single point with density of states (11 atoms, 567 k-points, 3,328-point k-mesh for the density of states): 82 s on 16 vCPUs (AMD EPYC)."]}}